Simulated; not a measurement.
{"formula": "C7H10N2O6", "space_group": "C2/c", "property": "refractive index and optical absorption", "method": {"name": "r²SCAN+rVV10 by independent particles, moved to HSE06's gap, without excitons, local fields, phonons or spin–orbit coupling", "program": "dft", "known_error": "In our tests on three crystals of molecules or rare-gas atoms the refractive index was 6 to 9% too high, partly because their relaxed cells are denser than the measured ones."}, "notes": ["Local fields, which are strong in a molecule or a molecular ion, would lower the index most along its bonds, and can halve the birefringence, though they hardly changed a carbonate's.", "The onsets rest on HSE06's gap, which is too narrow in such crystals, and leave out excitons, which lower a real edge and so take back much of that error, or reverse it. In our two tests, that gap lay 0.3 and 0.4 eV above the measured edge of absorption.", "The remaining notes are on the crystal's structure and ground state.", "In a crystal of molecules, the gap in r²SCAN+rVV10 was typically 35 to 45% narrower than by G₀W₀ in our tests."], "structure": {"cell": {"a": 14.577, "b": 4.711, "c": 12.981, "beta": 114.82}, "sites": [["C", "4e", 0, 0.0741, 0.25], ["C", "8f", 0.0884, 0.1071, 0.7587], ["C", "8f", 0.1451, 0.3865, 0.0335], ["C", "8f", 0.2336, 0.2875, 0.1384], ["H", "8f", 0.0091, 0.2745, 0.9345], ["H", "8f", 0.0208, 0.2108, 0.3245], ["H", "8f", 0.1823, 0.1005, 0.4029], ["H", "8f", 0.2137, 0.3088, 0.2103], ["H", "8f", 0.2452, 0.0614, 0.1283], ["O", "8f", 0.0651, 0.2296, 0.0119], ["O", "8f", 0.0803, 0.2957, 0.6881], ["O", "8f", 0.1498, 0.4145, 0.4757], ["N", "8f", 0.1771, -0.0512, 0.3449]], "relaxed_in": "r²SCAN+rVV10", "starting_structure": "a measured one from the Crystallography Open Database"}, "values": {"refractive_index_at_long_wavelengths": 1.65, "electronic_permittivity": 2.71, "refractive_index_at_589_nm": 1.66, "refractive_index_at_589_nm_by_polarisation": {"at 29° from c": 1.6, "along b": 1.65, "at 54° from a": 1.74}, "birefringence_at_long_wavelengths": 0.132, "birefringence_at_589_nm": 0.141, "abbe_number": 54, "onset_of_direct_absorption_at_1_per_μm_eV": 6.42, "onset_above_band_gap_eV": 0.08, "onset_of_direct_absorption_at_10_per_μm_eV": 6.65, "direct_absorption_at_589_nm_per_μm": 0, "efficiency_of_an_ideal_solar_cell_0.5_μm_thick_by_direct_absorption_percent": 0.0}, "ground_state": {"method": "r²SCAN+rVV10", "program": "dft", "energy_above_hull_meV_per_atom": 139, "magnetic_order": "none"}, "notes_on_the_results": {"notes": ["Every transition is moved up by 1.21 eV, which makes the least direct gap 6.39 eV, as in HSE06. The band gap in HSE06 is 6.34 eV, and without phonons nothing is absorbed between the two.", "The transition across r²SCAN+rVV10's least direct gap, at Γ, is forbidden or nearly so: its Kane energy 2|p|²/m is under 0.01 eV. The first transition at that point whose mean Kane energy is 1 eV or more lies 0.53 eV higher.", "Some polarisation reaches 1 per μm at 6.41 eV, and at 6.61 eV all of them do, a spread of 0.20 eV. The first polarisation lies at 57° from c and the last at 24° from c, 81° apart.", "Up to 13 eV, the mean ε₂, smoothed by 0.1 eV, has peaks of 2.9 at 7.3 eV, 1.7 at 8.7 eV and 1.9 at 10.3 eV.", "The remaining notes are on the crystal's structure and ground state.", "Its volume ends 9% smaller and its cell's c ends 9% shorter than in the measured structure from which it began. The calculation leaves out thermal and zero-point expansion."]}, "run_times": {"this_property": ["HSE06 single point with band energies (50 atoms, 25 k-points, bands at 8 k-points): 40 s on 16 vCPUs (Intel Xeon).", "r²SCAN+rVV10 single point with independent-particle optics (50 atoms, 48 k-points, 12-point k-mesh for the optics, 192 bands, k·p interpolation between the k-points): 55 s on 16 vCPUs (Intel Xeon).", "r²SCAN+rVV10 single point with independent-particle optics (50 atoms, 48 k-points, 1 k-point for the optics, 76 empty bands): 32 s on 16 vCPUs (Intel Xeon).", "Together these used 34 vCPU-minutes."]}}